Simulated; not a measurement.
{"formula": "Ba2Ca2P2O", "space_group": "I4/mmm", "property": "relaxed structure and formation energy", "method": {"name": "r²SCAN+rVV10", "program": "dft", "known_error": "On compounds with a large volume per atom in our tests, it missed measured formation enthalpies by 0.06 eV per atom and volumes by 1.7% on average. Its competing phases and elements may have used one too. Put on one zero, their energies agreed within 0.13 meV per atom in nine of ten, but about one magnetic run in fifty ended in another state."}, "notes": ["A learned potential took the relaxation's first steps, and DFT finished it. No distortion of lower symmetry was looked for, except any that an order of spins or orbitals brings, so the crystal may be unstable against one.", "The hull is built from a list of measured and predicted phases of these elements, in the same method. Most of those were relaxed by a learned potential and then loosely by DFT, which in a few left the potential's cell as it was.", "The formation energy is relative to bcc Ba, fcc Ca, black P (measured enthalpies usually start from red P or else from white P, which lies higher) and O₂ molecules.", "Our list of phases has no other structure of this formula, so none was compared."], "caution": "Some of these results are doubtful; see the notes after them.", "values": {"formation_energy_eV_per_atom": -1.939, "energy_above_hull_meV_per_atom": 0, "cohesive_energy_eV_per_atom": 4.63, "band_gap_eV": 0.76, "gap_is_direct": true, "least_direct_gap_eV": 0.76, "density_g_per_cm3": 4.04, "volume_Å3_per_atom": 25.42, "magnetic_order": "none", "dimensions_of_bonding": 3, "is_polar": false, "nearest_neighbours_Å": {"Ca–O": 2.31, "Ba–O": 2.83, "Ca–P": 3.1}, "neighbours": {"Ba": "1 O at 2.83 Å and 5 P (4 at 3.36 and 1 at 3.41 Å) [BaOP₅ octahedron, angles 77 to 103°]", "Ca": "2 O at 2.31 Å (180° apart) and 4 P at 3.10 Å [CaO₂P₄ octahedron, angles 83 to 97°]", "P": "4 Ca at 3.10 Å and 5 Ba (4 at 3.36 and 1 at 3.41 Å)", "O": "4 Ca at 2.31 Å and 2 Ba at 2.83 Å"}, "shortest_distances_of_other_pairs_Å": {"Ca–Ca": 3.27, "Ba–Ca": 3.66}, "lowest_mixture_of_other_formulas": [{"formula": "Ba3P2", "space_group": "I-42d", "share_of_atoms": 0.357, "formation_energy_eV_per_atom": -1.259, "structure_is_from": "the Materials Project"}, {"formula": "BaCa2P2", "space_group": "P-3m1", "share_of_atoms": 0.357, "formation_energy_eV_per_atom": -1.357, "structure_is_by_analogy": true}, {"formula": "CaO", "space_group": "Fm-3m", "share_of_atoms": 0.286, "formation_energy_eV_per_atom": -3.28, "structure_is_from": "the Materials Project"}], "energy_above_that_mixture_meV_per_atom": -67}, "structure": {"cell": {"a": 4.629, "c": 16.609}, "sites": [["Ba", "4e", 0, 0, 0.1706], ["Ca", "4c", 0, 0.5, 0], ["P", "4e", 0, 0, 0.3759], ["O", "2a", 0, 0, 0]], "relaxed_in": "r²SCAN+rVV10", "before_relaxation": {"source": "a calculated one, made by putting other elements into a structure from the Materials Project or the Crystallography Open Database and relaxing it with the learned potential PET-OMat", "space_group": "I4/mmm", "cell": {"a": 4.667, "c": 16.826}, "sites": [["Ba", "4e", 0, 0, 0.1708], ["Ca", "4c", 0, 0.5, 0], ["P", "4e", 0, 0, 0.3758], ["O", "2a", 0, 0, 0]]}}, "notes_on_the_results": {"notes": ["Through its 5 P and 1 O, Ba shares faces with 4 Ca, edges with 8 Ba, and corners with 5 Ba (Ba–O/P–Ba 153 to 180°) and 12 Ca. Through its 4 P and 2 O, Ca shares faces with 4 Ba and 4 Ca, edges with 2 Ca, and corners with 12 Ba and 2 Ca (Ca–O–Ca 180°).", "The relaxed crystal is itself among the listed phases, one from Alexandria.", "No moments survive from a start with parallel spins.", "The band gap is direct, at the zone-boundary point k = (0, 0, 1). Here k is in the reciprocal axes of the conventional cell.", "At its size, the gap in r²SCAN+rVV10 is typically 20 to 40% too narrow, by our tests, and can be under half the real one."]}, "run_times": {"relaxation_and_ground_state": ["The learned potential PET-MAD, first guess at the structure, which DFT may not use (7 atoms): 10 s on 4 vCPUs (AMD EPYC).", "r²SCAN+rVV10 single point, 2 runs (7 atoms): 6 s (243 k-points) and 9 s (75 k-points, spin-polarised) on 4 vCPUs.", "r²SCAN+rVV10 relaxation (7 atoms, 100 k-points, 5 steps): 11 s on 4 vCPUs (AMD EPYC).", "r²SCAN+rVV10 single point with band energies, 2 runs (7 atoms, 147 k-points): 8 s (bands at 3 k-points) and 9 s (bands at 88 k-points) on 4 vCPUs (AMD EPYC).", "Together these used 3.5 vCPU-minutes."]}}